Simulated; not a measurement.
{"formula": "Sr5Ge3", "space_group": "I4/mcm", "property": "vacancy", "of": {"defect": "Sr vacancy", "site": ["Sr", "4c", 0, 0, 0], "charge": 0}, "method": {"name": "r²SCAN supercell, relaxed in a fixed cell", "program": "dft", "known_error": "In 25 pure metals the vacancy's energy was 0.3 eV from the measured one on average and up to 1.1 eV off; no alloy or metallic compound was checked, and of magnetic compounds only two oxides, whose O vacancies were 0.3 and 0.9 eV too high."}, "notes": ["It is in a supercell of 48 atoms that repeats every 9.8 Å.", "Its cell was run without spin, so no moment was looked for.", "In the compound the chemical potential of Sr is at most its element's, and wherever it is lower, the vacancy costs less by as much.", "An element's sites are numbered in the order in which the structure lists them."], "structure": {"cell": {"a": 8.159, "c": 15.805}, "sites": [["Sr", "4c", 0, 0, 0], ["Sr", "16l", 0.1797, 0.6797, 0.1393], ["Ge", "4a", 0, 0, 0.25], ["Ge", "8h", 0.387, 0.887, 0]], "relaxed_in": "r²SCAN", "starting_structure": "a measured one from the Crystallography Open Database"}, "values": {"formation_energy_with_its_atom_put_in_its_element_eV": 1.57, "the_same_with_no_atom_moved_eV": 2.34, "element_as": "fcc Sr (space group Fm-3m, ferromagnetic in r²SCAN, unlike the real metal; the moments lower that metal by about 8 meV per Sr atom)", "change_of_net_moment_muB": null}, "ground_state": {"method": "r²SCAN", "program": "dft", "energy_above_hull_meV_per_atom": 7, "magnetic_order": "none"}, "notes_on_the_results": {"notes": ["Of the sites that DFT relaxed, the cheapest is Sr1.", "Relaxing moves the nearest atoms: 4 Ge by 0.14 Å outwards; 8 Sr by 0.24 Å inwards on average.", "A learned potential (PET-OMat) gave DFT its first guesses, and found no other low minimum by pushing the atoms around this vacancy. Also relaxed: Sr2, 0.47 eV higher (its largest move is Sr's 0.91 Å and its shortest new contact is Ge–Sr at 3.35 Å). That comparison is only on the relaxation's coarser k-points."]}, "run_times": {"this_property": ["The learned potential PET-OMat, relaxations of a supercell with a vacancy (47 atoms, 2 defect positions): 39 s on 16 vCPUs (Intel Xeon).", "r²SCAN relaxation in a fixed cell, 4 runs (15 k-points): from 17 s (48 atoms, 4 steps) to 78 s (47 atoms, 5 steps) on 16 vCPUs, summing to 3.4 min.", "r²SCAN single point, 4 runs: from 13 s (47 atoms, 15 k-points) to 58 s (47 atoms, 90 k-points) on 16 vCPUs, summing to 2.2 min.", "r²SCAN single point (16 atoms, 45 k-points): 29 s on 4 vCPUs (Intel Xeon).", "Together these used 1.7 vCPU-hours.", "Its runs, timed or not, include those on the perfect crystal, but not any shared ones behind its element's energy."]}}